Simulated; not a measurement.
{"formula": "SmMn4Co8", "space_group": "I4/mmm", "property": "orbital make-up of the electronic states", "method": {"name": "r²SCAN, with Löwdin's projections of the states", "program": "our DFT code", "known_error": "In our tests on 61 crystals, our DFT code and VASP agreed within 0.05 eV on a centre and 1 point on a share nine times in ten, but another choice of orbitals often changes a share by 10 to 60% of itself, and typically moves a centre by 0.1 eV, or by 0.3 for an early metal's d and 0.7 for a metal's p."}, "notes": ["Our DFT code projects the states on free atoms' orbitals, made orthogonal by Löwdin's method, and our own script averages over energy, so counts and shares are approximate.", "A shell's centre is the mean energy of the middle 80% of its filled states, over all its element's atoms, and its marks are the means around their 10% and 90% points. Its count includes its share of the bonds, so a formally empty shell has one too.", "Energies are from the Fermi level, and states are counted down to −12 eV, or −17 for Sm 5d. A shell may have gaps between its marks, so its centre is a mean and needn't be a level. Weight in a distant band can pull a mark far out, and the centre too.", "Densities of states are of both spins, and are converged to about 5%, except beside narrow peaks and in dips. Those at the Fermi level are averaged over about 0.1 eV, so beside a steep edge they take in its tail.", "The rest of the states lies in shells that aren't named, such as most elements' outer s, or in no orbital, as between the atoms. Most metals' empty p shells aren't projected on, so their neighbours' counts and shares take in part of that weight.", "The d shell of Sm is wide enough to take in part of the neighbours' states, so its weight in the filled states and at the Fermi level can be too high.", "The remaining notes are on the crystal's structure and ground state.", "Sm is calculated as trivalent, with its 4f electrons held in the core, so their moment and levels are left out. Its PAW file is pslibrary's, regenerated with an added f projector that was set by agreement with VASP.", "r²SCAN puts the magnetic metals Cr, Fe and Co too low in energy beside many of their compounds, so one that has been made can seem unstable, most of all where that element is among its competing phases.", "r²SCAN can give a metal moments that are too large, or that the real one lacks, and can choose the wrong order."], "structure": {"cell": {"a": 8.273, "c": 5.032}, "sites": [["Sm", "2a", 0, 0, 0], ["Mn", "8f", 0.25, 0.25, 0.25], ["Co", "8i", 0.3628, 0, 0], ["Co", "8j", 0.2742, 0.5, 0]], "relaxed_in": "r²SCAN", "starting_structure": "a calculated one from the Materials Project"}, "values": {"filled_shells": {"Sm 5d": {"electrons_per_atom": 2.5, "centre_eV": -2.47, "lower_mark_eV": -4.8, "upper_mark_eV": -0.6}, "Mn 3d": {"electrons_per_atom": 5.8, "centre_eV": -2.07, "lower_mark_eV": -4.2, "upper_mark_eV": -0.6}, "Co 3d": {"electrons_per_atom": 7.7, "centre_eV": -2.5, "lower_mark_eV": -4.3, "upper_mark_eV": -0.8}}, "states_at_the_fermi_level_per_eV_per_atom": 0.55, "mean_states_per_eV_per_atom_in_ranges_from_the_fermi_level": {"−1.5 to 0 eV": 1.39, "−0.3 to 0 eV": 0.57, "0 to 0.3 eV": 0.83, "0 to 1.5 eV": 0.79}, "shares_at_the_fermi_level_percent": {"Co 3d": 58, "Mn 3d": 23, "Sm 5d": 3, "the rest": 16}, "states_at_the_fermi_level_per_eV_per_atom_of_its_element": {"Sm 5d": 0.23, "Mn 3d": 0.41, "Co 3d": 0.52}}, "ground_state": {"method": "r²SCAN", "program": "our DFT code", "energy_above_hull_meV_per_atom": 209, "magnetic_order_without_4f_moments": "ferromagnetic"}, "notes_on_the_results": {"notes": ["Within 1.5 eV of the Fermi level the density of states, per eV and atom and averaged over about 0.1 eV, is highest (2.19) at −1.40 eV. Within 1.5 eV of the Fermi level it is lowest (0.47) at +0.80 eV."]}, "run_times": {"this_property": ["Our DFT code, r²SCAN single point with density of states (13 atoms, 8×8×8 k-mesh, 15×15×15 k-mesh for the density of states, spin-polarised): 89 s on 16 vCPUs (AMD EPYC)."]}}